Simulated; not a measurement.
{"material": "In₂Se₃-tet on PtSSe", "family": "stacked monolayers of unlike semiconductors", "design": {"first": "PtSSe", "second": "In2Se3-tet"}, "what": "The band offsets of one monolayer on another. The barrier for an electron is the second sheet's conduction edge less the first's, and for a hole the first's valence edge less the second's. Where a sheet's two faces are of different elements, the one named last faces the other sheet. A polar sheet's free structure may be given either way up. No sheet's stability was tested. Structures are Cartesian, in Å.", "method": "Each free sheet is relaxed in r²SCAN+rVV10 within its structure type, after a rough relaxation in PBEsol. Its band edges against the vacuum are HSE06's, with r²SCAN's shift by spin–orbit coupling. A slightly strained common cell, relaxed in r²SCAN+rVV10, adds the dipole that joining makes. It stands for a twisted or incommensurate stack, on which the spacing and binding depend. The sheets' mixing of states and screening of each other are left out, as are excitons, and an alloy is one ordered cell. All is in VASP, without spin polarisation.", "check_against_measurements": {"summary": "No barrier for electrons was scored against a measurement in this family. Five between dichalcogenides of Mo, W or Pt were missed by 0.07 eV on average (Baranowski 2017, Li 2021, Catanzaro 2023, Zhao 2024, Zhang 2025). The one that was found for another sheet, from MoS₂ into BN, is converted from two measurements for holes that disagree (Xing 2020, Huberich 2026), and the calculation is 1.3 eV under their mean. The barrier for holes failed its check, mostly through doubtful measurements that it missed by up to 2.8 eV, as from WSe₂ into SnS₂ (Zribi 2019). It was 0.4 to 0.5 eV too small into BN from three dichalcogenides (Ulstrup 2019, Sushko 2020, Magorrian 2022), and 0.4 too large from MoSe₂ into PbI₂ (Xiao 2020). From WS₂ into GaS it is 0.97 eV, against 0.58 for stoichiometric GaS and 0.92 for a sulphur-poor film (Lu 2021). The least change below is a guess from those misses. No binding energy was checked.", "properties": {"barrier for electrons": {"bar": "unchecked", "least_change_taken_as_resolved": "0.6 eV"}}, "failed": {"barrier for holes": "an error in a change of 1.12 eV, against a bar of 0.35 and 1.07 for predicting no change, mostly through three doubtful measurements among nine"}}, "caution": "Some of these results are doubtful; see the notes after them.", "first": {"name": "PtSSe", "formula": "PtSeS", "structure_type": "octahedra, like CdI₂", "edges_against_the_facing_vacuum_eV": {"r2SCAN": {"valence": -5.9, "conduction": -4.115}, "HSE06": {"valence": -6.179, "conduction": -3.911}, "HSE06_with_spin_orbit_shift": {"valence": -6.042, "conduction": -3.931}}, "edges_in_this_cell's_zone": ["Γ", "0.45 Å⁻¹ from Γ"], "gap_eV": 2.111, "least_direct_gap_eV": 2.29, "vacuum_rise_from_far_to_facing_side_eV": -0.744, "before_relaxing": {"symbols": ["S", "Pt", "Se"], "cell": [[3.4463, 0.0, 0.0], [-1.72315, 2.984583, 0.0], [0.0, 0.0, 16.970596]], "positions": [[-0.0, 1.989722, 7.0], [0.0, 0.0, 8.359818], [1.72315, 0.994861, 9.970596]]}, "relaxed": {"symbols": ["S", "Pt", "Se"], "cell": [[3.606292, 0.0, 0.0], [-1.803146, 3.12314, 0.0], [0.0, 0.0, 16.576884]], "positions": [[-0.0, 2.082093, 7.0], [-0.0, 0.0, 8.224162], [1.803146, 1.041047, 9.576884]]}}, "second": {"name": "In2Se3-tet", "formula": "In2Se3", "structure_type": "the polar α form, whose octahedral In is nearer the other sheet for oct, and whose tetrahedral In for tet", "edges_against_the_facing_vacuum_eV": {"r2SCAN": {"valence": -5.31, "conduction": -4.104}, "HSE06": {"valence": -5.556, "conduction": -3.999}, "HSE06_with_spin_orbit_shift": {"valence": -5.501, "conduction": -3.997}}, "edges_in_this_cell's_zone": ["Γ", "Γ"], "gap_eV": 1.504, "least_direct_gap_eV": 1.504, "vacuum_rise_from_far_to_facing_side_eV": -1.433, "before_relaxing": {"symbols": ["Se", "In", "Se", "In", "Se"], "cell": [[4.0348, 0.0, 0.0], [-2.0174, 3.494239, 0.0], [0.0, 0.0, 20.217328]], "positions": [[0.0, 0.0, 7.0], [0.0, 2.329493, 8.199109], [0.0, 2.329493, 10.819109], [2.0174, 1.164746, 12.018218], [0.0, 0.0, 13.217328]]}, "relaxed": {"symbols": ["Se", "In", "Se", "In", "Se"], "cell": [[4.032916, 0.0, 0.0], [-2.016458, 3.492607, 0.0], [0.0, 0.0, 20.744168]], "positions": [[0.0, 0.0, 7.0], [-0.0, 2.328405, 8.237844], [-0.0, 2.328405, 10.748834], [2.016458, 1.164202, 12.42927], [0.0, 0.0, 13.744168]]}}, "alignment": "type I, with both carriers lowest in In₂Se₃-tet", "barriers_from_first_into_second_eV": {"electron": -0.107, "hole": -0.5}, "stack": {"principal_strains": [[-0.0156, -0.0156], [0.0164, 0.0164]], "spacing_A": 3.519, "rigid_binding_meV_per_A2": 13.03, "rise_of_second_sheet_by_the_dipole_eV": -0.04, "before_relaxing": {"symbols": ["S", "Pt", "Se", "S", "Pt", "Se", "S", "Pt", "Se", "S", "Pt", "Se", "Se", "In", "Se", "In", "Se", "Se", "In", "Se", "In", "Se", "Se", "In", "Se", "In", "Se"], "cell": [[7.09981, 0.0, 0.0], [-3.549904, 6.148615, 0.0], [0.0, 0.0, 26.597052]], "positions": [[0.0, 2.049538, 7.0], [0.0, 0.0, 8.224162], [1.774953, 1.024769, 9.576884], [-1.774952, 5.123845, 7.0], [-1.774952, 3.074307, 8.224162], [0.0, 4.099077, 9.576884], [3.549905, 2.049538, 7.0], [3.549905, 0.0, 8.224162], [5.324857, 1.024769, 9.576884], [1.774953, 5.123845, 7.0], [1.774953, 3.074307, 8.224162], [3.549905, 4.099077, 9.576884], [0.31, 4.269077, 12.852884], [1.493302, 2.219538, 14.090728], [1.493302, 2.219538, 16.601718], [-0.873302, 2.219539, 18.282154], [0.31, 4.269077, 19.597052], [3.859905, 2.219538, 12.852884], [5.043207, 0.17, 14.090728], [5.043207, 0.17, 16.601718], [2.676603, 0.17, 18.282154], [3.859905, 2.219538, 19.597052], [0.31, 0.17, 12.852884], [-2.056603, 4.269076, 14.090728], [-2.056603, 4.269076, 16.601718], [2.676603, 4.269077, 18.282154], [0.31, 0.17, 19.597052]]}, "relaxed": {"symbols": ["S", "Pt", "Se", "S", "Pt", "Se", "S", "Pt", "Se", "S", "Pt", "Se", "Se", "In", "Se", "In", "Se", "Se", "In", "Se", "In", "Se", "Se", "In", "Se", "In", "Se"], "cell": [[7.09981, 0.0, 0.0], [-3.549904, 6.148615, 0.0], [0.0, 0.0, 26.836651]], "positions": [[4.8e-05, 2.049184, 7.002257], [0.00087, 0.000274, 8.258251], [1.777878, 1.026432, 9.646773], [-1.775183, 5.123711, 7.00221], [5.3225, 3.072842, 8.252795], [-0.004577, 4.096504, 9.627286], [3.548585, 2.048779, 7.0], [3.550501, 0.000735, 8.253554], [5.327637, 1.022179, 9.647702], [1.777223, 5.125109, 7.00224], [1.775785, 3.074237, 8.253633], [3.549456, 4.10242, 9.647962], [0.312851, 4.272015, 13.184815], [1.495302, 2.213893, 14.367666], [1.493776, 2.216285, 16.882608], [-0.872551, 2.21697, 18.553352], [0.309324, 4.267429, 19.834515], [3.858582, 2.218567, 13.150262], [5.047021, 0.176548, 14.370741], [5.044556, 0.173606, 16.886179], [2.677001, 0.168893, 18.552135], [3.859369, 2.220782, 19.835247], [0.306656, 0.170974, 13.149557], [-2.064064, 4.270019, 14.365762], [-2.057799, 4.268961, 16.881031], [2.676663, 4.269689, 18.549286], [0.311452, 0.169109, 19.836651]]}}, "notes_on_the_results": {"warnings": ["One barrier is too near zero for this method to settle the type of alignment."]}, "run_times": ["r²SCAN+rVV10 relaxation of a free sheet in VASP, on 9×9 k-points (3 atoms): 334 s on 16 vCPUs (Intel Xeon).", "r²SCAN and HSE06 bands of a free sheet in VASP, on 18×18 k-points (3 atoms): 274 s on 16 vCPUs (AMD EPYC).", "r²SCAN bands of a free sheet with spin–orbit coupling in VASP, on 36×36 k-points (3 atoms): 374 s on 16 vCPUs (Intel Xeon).", "r²SCAN+rVV10 relaxation of a free sheet in VASP, on 8×8 k-points (5 atoms): 721 s on 16 vCPUs (AMD EPYC).", "r²SCAN and HSE06 bands of a free sheet in VASP, on 12×12 k-points (5 atoms): 525 s on 16 vCPUs (Intel Xeon).", "r²SCAN bands of a free sheet with spin–orbit coupling in VASP, on 24×24 k-points (5 atoms): 746 s on 16 vCPUs (AMD EPYC).", "r²SCAN+rVV10 search for the stack's spacing in VASP, on 3×3 k-points (27 atoms): 604 s on 16 vCPUs (AMD EPYC).", "r²SCAN+rVV10 relaxation of the stack in VASP, on 3×3 k-points (27 atoms): 614 s on 16 vCPUs (AMD EPYC).", "r²SCAN+rVV10 energy and dipole of the stack in VASP, on 3×3 k-points (27 atoms): 412 s on 16 vCPUs (AMD EPYC).", "r²SCAN+rVV10 energy and dipole of the stack's lower sheet in VASP, on 3×3 k-points (12 atoms): 93 s on 16 vCPUs (AMD EPYC).", "r²SCAN+rVV10 energy and dipole of the stack's upper sheet in VASP, on 3×3 k-points (15 atoms): 176 s on 16 vCPUs (AMD EPYC)."]}